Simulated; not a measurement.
{"formula": "TiPdPt2", "space_group": "P4/mmm", "property": "relaxed structure and formation energy", "method": {"name": "r²SCAN", "program": "our DFT code", "known_error": "On alloys and other crystals with few anions or none in our tests, it missed measured formation enthalpies by 0.05 eV per atom and volumes by 1.5% on average. Its competing phases and elements may have used any of our builds. Put on one zero, their energies agreed within 0.13 meV per atom in nine of ten, but about one magnetic run in fifty ended in another state."}, "notes": ["A learned potential took the relaxation's first steps, and DFT finished it. No distortion of lower symmetry was looked for, except any that an order of spins or orbitals brings, so the crystal may be unstable against one.", "The values with spin–orbit coupling rest on a further run, with no atom moved. All the others leave it out. In our tests on six compounds, our DFT code and VASP differed by 0.01 eV per atom on average in the coupling's effect on the formation energy.", "The hull is built from a list of measured and predicted phases of these elements, in the same method. Most of those were relaxed by a learned potential and then loosely by DFT, which in a few left the potential's cell as it was.", "In our tests the cohesive energies of 22 transition metals missed by 0.4 eV per atom on average, and a compound carries its elements' errors in proportion.", "The states at the Fermi level are averaged over about 0.1 eV.", "The formation energy is relative to ω-Ti (lower in r²SCAN than its usual form), fcc Pd (ferromagnetic in r²SCAN, unlike the real metal; the moments lower that metal by about 10 meV per Pd atom) and fcc Pt.", "Our list of phases has no other structure of this formula, so none was compared."], "values": {"formation_energy_eV_per_atom": -0.852, "energy_above_hull_meV_per_atom": 5, "cohesive_energy_eV_per_atom": 5.89, "band_gap_eV": 0.0, "states_at_fermi_level_per_eV_per_atom": 0.22, "unenhanced_sommerfeld_coefficient_mJ_per_K2_per_mol_of_atoms": 0.51, "density_g_per_cm3": 15.12, "volume_Å3_per_atom": 14.95, "magnetic_order": "none", "formation_energy_with_spin_orbit_eV_per_atom": -0.838, "band_gap_with_spin_orbit_eV": 0.0, "states_at_fermi_level_with_spin_orbit_per_eV_per_atom": 0.21, "dimensions_of_bonding": 3, "is_polar": false, "nearest_neighbours_Å": {"Pd–Pt": 2.76, "Ti–Pt": 2.76}, "neighbours": {"Ti": "8 Pt at 2.76 Å and 4 Pd at 2.78 Å [cuboctahedron]", "Pd": "8 Pt at 2.76 Å and 4 Ti at 2.78 Å [cuboctahedron]", "Pt": "4 Ti at 2.76 Å, 4 Pd at 2.76 Å and 4 Pt at 2.78 Å [cuboctahedron]"}, "shortest_distances_of_other_pairs_Å": {"Ti–Ti": 3.88, "Pd–Pd": 3.88}, "lowest_mixture_of_other_formulas": [{"formula": "Ti2Pd3Pt3", "space_group": "P6_3/mmc", "share_of_atoms": 0.667, "formation_energy_eV_per_atom": -0.826, "structure_is_from": "our own calculations"}, {"formula": "TiPt3", "space_group": "P6_3/mmc", "share_of_atoms": 0.333, "formation_energy_eV_per_atom": -0.919, "structure_is_from": "the Materials Project"}], "energy_above_that_mixture_meV_per_atom": 5}, "structure": {"cell": {"a": 3.925, "c": 3.882}, "sites": [["Ti", "1a", 0, 0, 0], ["Pd", "1c", 0.5, 0.5, 0], ["Pt", "2e", 0, 0.5, 0.5]], "relaxed_in": "r²SCAN", "before_relaxation": {"source": "a calculated one from the Alexandria database", "space_group": "P4/mmm", "cell": {"a": 3.949, "c": 3.916}, "sites": [["Ti", "1a", 0, 0, 0], ["Pd", "1c", 0.5, 0.5, 0], ["Pt", "2e", 0, 0.5, 0.5]]}}, "notes_on_the_results": {"notes": ["The relaxed crystal is itself among the listed phases, one from Alexandria.", "No lower state came from starting with parallel spins.", "Its electrons could fill whole bands, but these overlap the next by at least 1.72 eV."]}, "run_times": {"relaxation_and_ground_state": ["The learned potential PET-MAD, first guess at the structure, which DFT may not use (4 atoms): 13 s on 4 vCPUs (Intel Xeon).", "Our DFT code, r²SCAN single point, 4 runs (4 atoms): from 4 s (588 k-points, light settings) to 8 s (588 k-points, spin-polarised, light settings) on 4 vCPUs (AMD EPYC), summing to 26 s.", "Our DFT code, r²SCAN relaxation (4 atoms, 588 k-points, 4 steps): 6 s on 4 vCPUs (AMD EPYC).", "Our DFT code, r²SCAN relaxation (4 atoms, 3,528 k-points, 4 steps): 11 s on 16 vCPUs (AMD EPYC).", "Our DFT code, r²SCAN single point with band energies (4 atoms, 686 k-points, bands at 326 k-points): 12 s on 4 vCPUs (AMD EPYC).", "Our DFT code, r²SCAN single point with density of states (4 atoms, 2,304 k-points): 15 s on 4 vCPUs (AMD EPYC).", "Our DFT code, r²SCAN+SOC single point with density of states (4 atoms, 2,304 k-points): 16 s on 16 vCPUs (AMD EPYC).", "Together these used 12 vCPU-minutes."]}}